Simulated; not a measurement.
{"formula": "Pt2Ge3", "space_group": "Pnma", "property": "surface energy and work function", "of": {"face": "(4 1 0)", "termination": "Ge, with Pt at 0.21 Å beneath it as cut"}, "method": {"name": "r²SCAN on a slab", "program": "our DFT code", "known_error": "In our r²SCAN tests, work functions were 0.2 eV too low on average and up to 0.7 (37 faces of 16 crystals), and five elements' mean surface energies within 21% of measurement; compounds' are untested."}, "notes": ["The surface stress is rough: in our test on one face of a metal, it went from 0.8 to 1.9 N/m with the mesh and the thickness.", "The cut breaks 15.0 Pt–Ge (2.50 to 2.63 Å) and 4.5 Pt–Pt (2.97 to 3.00 Å) bonds per nm², for the two new faces together.", "The slab is bare and stoichiometric. A learned potential (PET-OMat) chose its cut and starting positions, from which r²SCAN relaxed it. A reconstruction may have been missed, and no other thickness was tried.", "The values leave out spin–orbit coupling."], "structure": {"cell": {"a": 16.414, "b": 3.452, "c": 6.212}, "sites": [["Pt", "4c", 0.0067, 0.25, 0.1964], ["Pt", "4c", 0.3295, 0.25, 0.2077], ["Ge", "4c", 0.0707, 0.25, 0.5621], ["Ge", "4c", 0.2682, 0.25, 0.8401], ["Ge", "4c", 0.3883, 0.25, 0.5885]], "relaxed_in": "r²SCAN", "starting_structure": "a calculated one from the Materials Project", "slab": {"atoms": 80, "thickness_A": 10.6, "surface_cell": {"a": 6.21, "b": 21.45, "gamma": 90.0}}}, "values": {"surface_energy_J_per_m2": 1.08, "work_function_eV": 4.76, "tensile_surface_stress_averaged_over_directions_N_per_m": 0.8, "outer_atoms_move_out_from_slab_middle_A": {"Ge": -0.38}}, "ground_state": {"method": "r²SCAN", "program": "our DFT code", "energy_above_hull_meV_per_atom": 0, "magnetic_order": "none"}, "notes_on_the_results": {"notes": ["The remaining notes are on the crystal's structure and ground state.", "An estimate puts this formula's other structure higher. It rests on a stored DFT result in ABINIT's r²SCAN, shifted by a fit to the scale of our DFT code's r²SCAN. Only the shift depends on a structure that a learned potential relaxed."]}, "run_times": {"this_property": ["The learned potential PET-OMat, first guess at the structure, which DFT may not use (20 atoms): 11 s on 4 vCPUs (AMD EPYC).", "The learned potential PET-OMat, screening and relaxations of candidate slabs, 4 runs: from 98 s (at most 112 atoms, 1 face) to 4.2 min (at most 112 atoms, 13 faces) on 16 vCPUs (AMD EPYC), summing to 12 min.", "Our DFT code, r²SCAN relaxation in a fixed cell, 4 runs (cell with vacuum): from 44 s (20 atoms, 66 k-points, 5 steps) to 5.0 min (80 atoms, 18 k-points, 6 steps) on 16 vCPUs (AMD EPYC), summing to 10 min.", "Our DFT code, r²SCAN single point, 8 runs: from 45 s (20 atoms, 576 k-points) to 4.9 min (80 atoms, 32 k-points, cell with vacuum) on 16 vCPUs (AMD EPYC), summing to 16 min.", "Together these used 10 vCPU-hours.", "These runs were for 4 cuts of its faces together."]}}